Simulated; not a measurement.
{"material": "Ti₂N on AlGaAs₂(001)", "family": "metallic compounds on III–V and II–VI semiconductors", "design": {"semiconductor": "AlGaAs2", "face": "(001)", "contact": "Ti2N"}, "name": "Ti₂N on AlGaAs₂(001)", "semiconductor": "AlGaAs2", "semiconductor_face": "(001)", "contact": "Ti2N", "contact_structure": "relaxed from COD 1100031", "contact_space_group": "P4_2/mnm", "spin": "none, so any magnetic order is left out", "terminating_element": null, "segregated_element": null, "method": "Periodic cells of alternating semiconductor and contact, each with two interfaces and its own orientation of the contact, which takes the strain. The learned potential PET-MAD chose each cell's endings and arrangement. Our DFT code then relaxed all but the semiconductor's middle in r²SCAN (PAW, 480 eV). A barrier joins r²SCAN's Fermi level to the bulk's HSE06 band edges through the electrostatic potential in that middle, with spin–orbit coupling in the valence edge. It and the interface energy are means of the cell's two interfaces. The interface energy is against the bulk semiconductor and the strained contact, whose strain energy is the learned potential's, at the chemical potentials given, which are in the middle of any range that is left free, and against the pure element for any added atoms. That with no reservoir has each cell at the potentials that favour it least, of those that the two crystals allow with the difference between the two mixed elements held as given. A relaxation has settled once its forces are under 0.12 eV/Å and the next step promises under 0.03 eV, or once they are under 0.35 eV/Å and two steps have gained under 0.03 eV.", "check_against_measurements": {"summary": "This method failed its comparison with measurements on such contacts. Against 47 published barriers of cleanly laid contacts on III–V crystals, nearly all pure metals and two on an antimony-covered face, it was 0.30 eV off (root mean square), and 0.19 eV too low on average. The difference between two contacts on one crystal was 0.22 eV off, which is worse than the 0.17 eV of predicting none, though the difference between two semiconductors under one metal did beat that. These compounds, the ordered alloys and interface energies are unchecked. So these values are this method's, and aren't known to be a real contact's.", "properties": {}}, "notes": ["arsenic's chemical potential is against its layers as r²SCAN relaxed them, which lie much further apart than in grey arsenic", "every interface is clean and at 0 K; the search lets the outer 3 to 4 Å of each crystal mix, which for a reactive metal can take up most or all of the contact, as that may be only 11 Å thick", "the search is short and can miss the lowest arrangement, and the barriers have no image lowering or band bending", "the k-mesh is shifted to leave out the zone's centre, so states at a band's very edge aren't sampled; a negative barrier means that the Fermi level lies in the band, and its size is rough", "VASP supplied the band edges' small steps from the k-mesh to the true extrema, and the spin–orbit shift", "the two mixed elements' chemical potentials differ as the energies of formation of AlAs and GaAs do, or as nearly as the contact allows", "AlGaAs₂ is an ordered crystal, which stands for the alloy with equal parts", "a parent compound's calculated gap is 0.2 to 0.4 eV too narrow, so this crystal's is probably narrower than the real alloy's"], "caution": "Some of these results are doubtful; see the notes after them.", "electron_barrier_eV": 0.89, "hole_barrier_eV": 0.85, "hse06_band_gap_eV": 1.74, "interface_energy_J_per_m2": 0.71, "interface_energy_with_no_reservoir_J_per_m2": 1.35, "values_are": "means over the cells", "cells_without_a_result": 0, "barrier_standard_error_eV": 0.07, "barrier_standard_error_is": "from the 0.14 eV by which such a contact's cells usually scatter", "chemical_potentials_against_the_elements_eV": {"Al": -0.79, "Ga": -0.45, "As": -0.45, "Ti": -1.1, "N": -2.2}, "cells": [{"contact_face": "(210)", "contact_strains_percent": [1.1, -4.5], "area_angstrom2": 96.7, "formula": "Al24As54Ga25N34Ti61", "electron_barrier_eV": 0.96, "hole_barrier_eV": 0.78, "interface_energy_J_per_m2": 0.66, "rough_electron_barriers_at_the_semiconductors_upper_and_lower_faces_from_the_field_in_its_middle_eV": [1.06, 0.85], "k_mesh": [4, 4, 1], "largest_force_eV_per_angstrom": 0.069, "relaxation_settled": true, "thickest_mixed_layer_angstrom": 1.3, "contact_atoms": 95, "contact_atoms_over_3.6_angstrom_from_the_semiconductors": 47, "structure_from_the_learned_potential": {"lattice_angstrom": [[4.015, 8.029, 0.0], [-8.029, 8.029, 0.0], [-1.704, 3.873, 35.808]], "species": ["Ti", "Ti", "Ti", "Ti", "Ti", "Ti", "N", "N", "N", "N", "N", "N", "Ti", "Ti", "Ti", "Ti", "Ti", "Ti", "N", "Ti", "N", "Ti", "Ti", "N", "N", "Ti", "Ti", "Ti", "As", "As", "As", "As", "As", "As", "Ga", "Al", "Al", "Al", "Al", "Al", "Al", "As", "As", "As", "As", "As", "As", "Ga", "Ga", "Ga", "Ga", "Ga", "Ga", "As", "As", "As", "As", "As", "As", "Al", "Al", "Al", "Al", "Al", "Al", "As", "As", "As", "As", "As", "As", "Ga", "Ga", "Ga", "Ga", "Ga", "Ga", "As", "As", "As", "As", "As", "As", "Al", "Al", "Al", "Al", "Al", "Al", "As", "As", "As", "As", "As", "As", "Ga", "Ga", "Ga", "Ga", "Ga", "Ga", "As", "As", "As", "As", "As", "As", "Al", "Al", "Al", "Al", "Al", "Al", "As", "As", "As", "As", "As", "As", "Ga", "Ga", "Ga", "Ga", "Ga", "Ga", "As", "Ti", "As", "As", "As", "As", "As", "Ti", "Ti", "Ti", "N", "Ti", "N", "N", "Ti", "Ti", "Ti", "Ti", "Ti", "Ti", "Ti", "Ti", "N", "N", "N", "N", "N", "N", "Ti", "Ti", "Ti", "Ti", "Ti", "Ti", "N", "N", "N", "Ti", "Ti", "Ti", "Ti", "Ti", "Ti", "N", "N", "N", "Ti", "Ti", "Ti", "Ti", "Ti", "Ti", "N", "N", "N", "Ti", "Ti", "Ti", "Ti", "Ti", "Ti", "N", "N", "N", "Ti", "Ti", "Ti", "Ti", "Ti", "Ti", "N", "N", "N"], "cartesian_positions_angstrom": [[2.451, 8.091, -15.363], [1.112, 5.418, -15.386], [-0.26, 2.72, -15.278], [-3.808, 6.432, -15.235], [-1.18, 11.822, -15.206], [-2.461, 9.132, -15.195], [-5.274, 12.479, -14.557], [-6.653, 9.83, -14.442], [-4.041, 15.163, -14.395], [-3.264, 4.447, -14.346], [-0.599, 9.752, -14.306], [-1.861, 7.099, -14.313], [1.19, 10.54, -13.852], [-1.224, 5.127, -13.812], [-5.025, 8.83, -13.755], [-3.708, 11.529, -13.689], [0.093, 7.657, -13.668], [-2.373, 14.241, -13.66], [0.66, 5.667, -13.372], [1.42, 3.58, -13.29], [-4.547, 6.857, -13.359], [2.622, 6.103, -13.174], [0.103, 0.727, -13.141], [-3.258, 9.563, -13.24], [-1.916, 12.268, -13.161], [-2.833, 7.63, -12.714], [-4.117, 5.005, -12.688], [-1.472, 10.269, -12.614], [-0.803, 2.983, -12.486], [2.14, 7.972, -11.509], [-6.097, 8.299, -11.412], [-5.137, 12.107, -11.301], [0.632, 11.202, -11.274], [-1.005, 8.169, -11.119], [-2.569, 12.235, -11.096], [-2.201, 5.999, -10.428], [2.11, 6.04, -9.942], [-6.041, 6.31, -9.918], [-5.963, 10.16, -9.897], [1.908, 9.757, -9.799], [-1.879, 10.088, -9.804], [-0.09, 5.907, -8.776], [-3.964, 6.062, -8.624], [-0.009, 2.07, -8.564], [-3.969, 10.024, -8.483], [-3.994, 14.16, -8.453], [0.01, 9.978, -8.284], [-0.014, 4.067, -7.15], [-0.061, 7.859, -7.117], [-4.007, 8.002, -7.094], [-3.985, 12.076, -7.09], [-3.973, 4.079, -7.08], [-0.012, 0.078, -7.05], [-1.982, 12.059, -5.67], [-6.016, 8.036, -5.666], [2.002, 4.024, -5.702], [1.966, 8.012, -5.68], [-1.975, 4.038, -5.665], [-2.024, 7.996, -5.655], [-2.007, 10.037, -4.256], [-6.022, 6.022, -4.256], [-6.022, 10.037, -4.256], [2.007, 6.022, -4.256], [2.007, 10.037, -4.256], [-2.007, 6.022, -4.256], [0.0, 10.037, -2.844], [-4.015, 6.022, -2.844], [-4.015, 10.037, -2.844], [-4.015, 14.051, -2.844], [0.0, 2.007, -2.844], [0.0, 6.022, -2.844], [0.0, 12.044, -1.422], [-4.015, 8.029, -1.422], [-4.015, 12.044, -1.422], [0.0, 0.0, -1.422], [0.0, 4.015, -1.422], [0.0, 8.029, -1.422], [-2.007, 12.044, 0.0], [-6.022, 8.029, 0.0], [2.007, 4.015, 0.0], [2.007, 8.029, 0.0], [-2.007, 4.015, 0.0], [-2.007, 8.029, 0.0], [-2.007, 10.037, 1.411], [-6.022, 6.022, 1.411], [-6.022, 10.037, 1.411], [2.007, 6.022, 1.411], [2.007, 10.037, 1.411], [-2.007, 6.022, 1.411], [0.0, 10.037, 2.822], [-4.015, 6.022, 2.822], [-4.015, 10.037, 2.822], [-4.015, 14.051, 2.822], [0.0, 2.007, 2.822], [0.0, 6.022, 2.822], [0.0, 12.044, 4.245], [-4.015, 8.029, 4.245], [-4.015, 12.044, 4.245], [0.0, 0.0, 4.245], [0.0, 4.015, 4.245], [0.0, 8.029, 4.245], [-1.999, 11.968, 5.662], [-6.019, 7.941, 5.652], [1.983, 4.106, 5.669], [1.997, 8.044, 5.673], [-2.003, 4.036, 5.682], [-1.984, 8.043, 5.704], [-6.045, 10.034, 6.892], [1.997, 10.047, 7.069], [-2.031, 13.926, 7.085], [-1.987, 6.041, 7.112], [-1.985, 10.027, 7.175], [1.986, 6.115, 7.182], [-4.119, 10.074, 8.369], [0.044, 1.927, 8.369], [-4.017, 5.99, 8.458], [-4.001, 13.969, 8.564], [0.078, 10.102, 8.626], [-0.054, 6.067, 8.661], [0.765, 3.923, 9.618], [-4.741, 8.055, 9.622], [-4.798, 11.958, 9.78], [-7.386, 7.975, 9.836], [-3.702, 4.169, 10.084], [-0.255, 8.082, 10.144], [-2.748, 8.489, 11.103], [1.512, 9.84, 11.234], [2.37, 7.41, 11.359], [-1.519, 13.252, 11.629], [-0.332, 2.906, 11.612], [-4.246, 11.578, 12.31], [-5.785, 8.566, 12.581], [-0.96, 9.284, 12.646], [-3.621, 4.103, 12.761], [-2.292, 6.723, 12.783], [0.793, 10.163, 13.191], [-0.105, 0.458, 13.136], [-1.894, 4.869, 13.357], [-0.562, 7.451, 13.349], [2.755, 5.706, 13.26], [-6.588, 10.981, 13.275], [-3.715, 9.329, 13.745], [1.249, 8.198, 13.827], [-2.32, 11.994, 13.88], [-5.056, 6.542, 13.884], [-0.116, 5.554, 13.931], [-1.454, 2.913, 13.895], [-1.844, 9.996, 14.314], [-3.214, 7.301, 14.376], [-4.481, 4.576, 14.478], [1.569, 4.605, 14.516], [2.938, 7.286, 14.553], [0.196, 1.944, 14.592], [0.036, 10.614, 15.216], [-1.323, 7.96, 15.271], [-2.646, 5.266, 15.306], [-6.199, 8.988, 15.301], [-3.528, 14.333, 15.379], [-4.857, 11.678, 15.333], [-4.372, 9.681, 15.723], [-3.029, 12.358, 15.78], [-5.72, 7.007, 15.769], [1.816, 6.155, 15.934], [3.141, 8.835, 15.936], [0.483, 3.492, 15.954], [-3.903, 7.715, 16.257], [-2.559, 10.377, 16.233], [-1.219, 13.057, 16.298], [-2.163, 6.727, 16.774], [-0.82, 9.395, 16.745], [-3.49, 4.031, 16.799], [-0.53, 5.76, 17.454], [0.807, 8.436, 17.443], [-1.869, 3.08, 17.468], [-4.946, 10.014, 17.704], [-3.603, 12.68, 17.739], [-6.288, 7.335, 17.726], [-0.068, 3.796, 17.956], [1.279, 6.467, 17.93], [2.611, 9.142, 17.945], [-1.883, 8.273, 18.116], [-0.556, 10.944, 18.11], [-3.221, 5.607, 18.131], [0.407, 1.829, 18.416], [1.744, 4.495, 18.432], [3.084, 7.175, 18.415], [-6.008, 8.883, 19.084], [-4.656, 11.552, 19.096], [-3.326, 14.241, 19.109], [-4.27, 7.902, 19.58], [-2.918, 10.59, 19.594], [-1.596, 13.242, 19.619], [-0.593, 4.097, 19.97], [0.75, 6.749, 19.93], [2.134, 9.458, 19.971], [-3.795, 5.922, 20.076], [-2.448, 8.596, 20.067], [-1.095, 11.283, 20.085]]}, "structure_relaxed_in_r2scan": {"lattice_angstrom": [[4.015, 8.029, 0.0], [-8.029, 8.029, 0.0], [-1.762, 3.899, 35.81]], "species": ["Ti", "Ti", "Ti", "Ti", "Ti", "Ti", "N", "N", "N", "N", "N", "N", "Ti", "Ti", "Ti", "Ti", "Ti", "Ti", "N", "Ti", "N", "Ti", "Ti", "N", "N", "Ti", "Ti", "Ti", "As", "As", "As", "As", "As", "As", "Ga", "Al", "Al", "Al", "Al", "Al", "Al", "As", "As", "As", "As", "As", "As", "Ga", "Ga", "Ga", "Ga", "Ga", "Ga", "As", "As", "As", "As", "As", "As", "Al", "Al", "Al", "Al", "Al", "Al", "As", "As", "As", "As", "As", "As", "Ga", "Ga", "Ga", "Ga", "Ga", "Ga", "As", "As", "As", "As", "As", "As", "Al", "Al", "Al", "Al", "Al", "Al", "As", "As", "As", "As", "As", "As", "Ga", "Ga", "Ga", "Ga", "Ga", "Ga", "As", "As", "As", "As", "As", "As", "Al", "Al", "Al", "Al", "Al", "Al", "As", "As", "As", "As", "As", "As", "Ga", "Ga", "Ga", "Ga", "Ga", "Ga", "As", "Ti", "As", "As", "As", "As", "As", "Ti", "Ti", "Ti", "N", "Ti", "N", "N", "Ti", "Ti", "Ti", "Ti", "Ti", "Ti", "Ti", "Ti", "N", "N", "N", "N", "N", "N", "Ti", "Ti", "Ti", "Ti", "Ti", "Ti", "N", "N", "N", "Ti", "Ti", "Ti", "Ti", "Ti", "Ti", "N", "N", "N", "Ti", "Ti", "Ti", "Ti", "Ti", "Ti", "N", "N", "N", "Ti", "Ti", "Ti", "Ti", "Ti", "Ti", "N", "N", "N", "Ti", "Ti", "Ti", "Ti", "Ti", "Ti", "N", "N", "N"], "cartesian_positions_angstrom": [[2.433, 8.102, -15.352], [1.11, 5.43, -15.39], [-0.276, 2.715, -15.256], [-3.813, 6.426, -15.242], [-1.155, 11.802, -15.188], [-2.448, 9.128, -15.192], [-5.291, 12.493, -14.571], [-6.659, 9.834, -14.444], [-4.04, 15.168, -14.412], [-3.257, 4.444, -14.335], [-0.594, 9.742, -14.304], [-1.86, 7.104, -14.298], [1.176, 10.526, -13.862], [-1.214, 5.13, -13.81], [-5.022, 8.822, -13.8], [-3.696, 11.495, -13.825], [0.146, 7.622, -13.627], [-2.337, 14.194, -13.833], [0.664, 5.643, -13.37], [1.43, 3.611, -13.262], [-4.56, 6.85, -13.368], [2.666, 6.111, -13.191], [0.104, 0.716, -13.139], [-3.269, 9.548, -13.265], [-1.943, 12.266, -13.168], [-2.844, 7.627, -12.708], [-4.134, 5.02, -12.683], [-1.482, 10.272, -12.623], [-0.82, 2.992, -12.488], [2.131, 7.972, -11.508], [-6.041, 8.294, -11.423], [-5.114, 12.128, -11.282], [0.636, 11.186, -11.284], [-1.013, 8.147, -11.104], [-2.582, 12.24, -11.105], [-2.278, 5.997, -10.406], [2.076, 6.057, -9.94], [-6.032, 6.319, -9.936], [-5.955, 10.168, -9.916], [1.923, 9.764, -9.798], [-1.86, 10.083, -9.816], [-0.136, 5.911, -8.776], [-3.997, 6.046, -8.574], [0.006, 2.062, -8.557], [-3.963, 10.017, -8.486], [-4.002, 14.157, -8.464], [0.016, 9.98, -8.268], [-0.019, 4.065, -7.148], [-0.06, 7.858, -7.111], [-4.0, 8.006, -7.08], [-3.993, 12.076, -7.099], [-3.983, 4.068, -7.045], [-0.002, 0.068, -7.054], [-2.0, 12.057, -5.665], [-6.014, 8.036, -5.665], [1.999, 4.024, -5.706], [1.974, 8.014, -5.683], [-1.975, 4.035, -5.658], [-2.019, 7.999, -5.649], [-2.007, 10.037, -4.256], [-6.022, 6.022, -4.256], [-6.022, 10.037, -4.256], [2.007, 6.022, -4.256], [2.007, 10.037, -4.256], [-2.007, 6.022, -4.256], [0.0, 10.037, -2.844], [-4.015, 6.022, -2.844], [-4.015, 10.037, -2.844], [-4.015, 14.051, -2.844], [0.0, 2.007, -2.844], [0.0, 6.022, -2.844], [0.0, 12.044, -1.422], [-4.015, 8.029, -1.422], [-4.015, 12.044, -1.422], [0.0, 0.0, -1.422], [0.0, 4.015, -1.422], [0.0, 8.029, -1.422], [-2.007, 12.044, 0.0], [-6.022, 8.029, 0.0], [2.007, 4.015, 0.0], [2.007, 8.029, 0.0], [-2.007, 4.015, 0.0], [-2.007, 8.029, 0.0], [-2.007, 10.037, 1.411], [-6.022, 6.022, 1.411], [-6.022, 10.037, 1.411], [2.007, 6.022, 1.411], [2.007, 10.037, 1.411], [-2.007, 6.022, 1.411], [0.0, 10.037, 2.822], [-4.015, 6.022, 2.822], [-4.015, 10.037, 2.822], [-4.015, 14.051, 2.822], [0.0, 2.007, 2.822], [0.0, 6.022, 2.822], [0.0, 12.044, 4.245], [-4.015, 8.029, 4.245], [-4.015, 12.044, 4.245], [0.0, 0.0, 4.245], [0.0, 4.015, 4.245], [0.0, 8.029, 4.245], [-1.999, 11.973, 5.647], [-6.017, 7.943, 5.645], [1.99, 4.109, 5.67], [2.003, 8.043, 5.662], [-1.993, 4.021, 5.666], [-1.987, 8.033, 5.683], [-6.035, 10.033, 6.903], [2.035, 10.04, 7.069], [-2.019, 13.927, 7.081], [-1.968, 6.024, 7.085], [-1.967, 10.018, 7.136], [2.001, 6.124, 7.186], [-4.078, 10.071, 8.346], [0.065, 1.916, 8.4], [-3.985, 5.937, 8.432], [-3.981, 13.993, 8.577], [0.094, 10.088, 8.584], [-0.053, 6.074, 8.643], [0.785, 3.938, 9.639], [-4.661, 8.013, 9.575], [-4.764, 11.956, 9.788], [-7.237, 7.988, 9.834], [-3.758, 4.11, 10.084], [-0.212, 8.095, 10.107], [-2.73, 8.511, 11.093], [1.511, 9.823, 11.291], [2.274, 7.373, 11.412], [-1.467, 13.333, 11.624], [-0.355, 2.979, 11.656], [-4.237, 11.609, 12.266], [-5.81, 8.554, 12.612], [-0.944, 9.304, 12.622], [-3.609, 4.07, 12.748], [-2.315, 6.714, 12.781], [0.818, 10.148, 13.24], [-0.15, 0.487, 13.143], [-1.899, 4.862, 13.376], [-0.568, 7.442, 13.342], [2.751, 5.719, 13.288], [-6.579, 10.986, 13.277], [-3.72, 9.344, 13.745], [1.215, 8.196, 13.878], [-2.336, 12.02, 13.855], [-5.047, 6.54, 13.89], [-0.109, 5.551, 13.938], [-1.472, 2.925, 13.965], [-1.857, 9.998, 14.299], [-3.209, 7.314, 14.37], [-4.49, 4.576, 14.468], [1.576, 4.602, 14.547], [2.934, 7.296, 14.591], [0.189, 1.938, 14.603], [0.025, 10.608, 15.193], [-1.338, 7.966, 15.258], [-2.657, 5.249, 15.316], [-6.19, 8.982, 15.289], [-3.52, 14.319, 15.374], [-4.862, 11.666, 15.359], [-4.372, 9.674, 15.726], [-3.03, 12.349, 15.77], [-5.719, 7.004, 15.77], [1.843, 6.142, 15.974], [3.18, 8.814, 15.981], [0.514, 3.467, 15.985], [-3.92, 7.719, 16.244], [-2.579, 10.388, 16.213], [-1.242, 13.061, 16.298], [-2.187, 6.739, 16.767], [-0.854, 9.402, 16.739], [-3.523, 4.046, 16.792], [-0.554, 5.748, 17.397], [0.778, 8.441, 17.41], [-1.898, 3.089, 17.426], [-4.968, 10.02, 17.705], [-3.628, 12.679, 17.731], [-6.334, 7.356, 17.719], [-0.094, 3.802, 17.953], [1.24, 6.476, 17.935], [2.581, 9.154, 17.946], [-1.926, 8.287, 18.129], [-0.594, 10.96, 18.107], [-3.239, 5.621, 18.148], [0.363, 1.848, 18.488], [1.711, 4.512, 18.482], [3.036, 7.192, 18.496], [-6.037, 8.891, 19.09], [-4.69, 11.564, 19.105], [-3.355, 14.241, 19.099], [-4.31, 7.916, 19.588], [-2.959, 10.613, 19.621], [-1.636, 13.256, 19.623], [-0.677, 4.139, 19.945], [0.635, 6.791, 19.897], [2.009, 9.509, 19.917], [-3.855, 5.951, 20.088], [-2.5, 8.625, 20.085], [-1.148, 11.306, 20.1]]}}, {"contact_face": "(111)", "contact_strains_percent": [3.7, -3.5], "area_angstrom2": 96.7, "formula": "Al24As55Ga24N30Ti61", "electron_barrier_eV": 0.74, "hole_barrier_eV": 1.0, "interface_energy_J_per_m2": 0.96, "rough_electron_barriers_at_the_semiconductors_upper_and_lower_faces_from_the_field_in_its_middle_eV": [0.84, 0.64], "k_mesh": [6, 2, 1], "largest_force_eV_per_angstrom": 0.073, "relaxation_settled": true, "thickest_mixed_layer_angstrom": 0.6, "contact_atoms": 91, "contact_atoms_over_3.6_angstrom_from_the_semiconductors": 53, "structure_from_the_learned_potential": {"lattice_angstrom": [[4.015, 4.015, 0.0], [-12.044, 12.044, 0.0], [-6.424, 3.248, 35.891]], "species": ["Ti", "Ti", "Ti", "N", "N", "N", "N", "Ti", "Ti", "Ti", "Ti", "N", "Ti", "Ti", "N", "Ti", "N", "Ti", "Ti", "Ti", "Ti", "Ti", "As", "As", "As", "As", "As", "As", "Al", "Al", "Al", "Al", "Al", "Al", "As", "As", "As", "As", "As", "As", "Ga", "Ga", "Ga", "Ga", "Ga", "Ga", "As", "As", "As", "As", "As", "As", "Al", "Al", "Al", "Al", "Al", "Al", "As", "As", "As", "As", "As", "As", "Ga", "Ga", "Ga", "Ga", "Ga", "Ga", "As", "As", "As", "As", "As", "As", "Al", "Al", "Al", "Al", "Al", "Al", "As", "As", "As", "As", "As", "As", "Ga", "Ga", "Ga", "Ga", "Ga", "Ga", "As", "As", "As", "As", "As", "As", "Al", "Al", "Al", "Al", "Al", "Al", "As", "As", "As", "As", "As", "As", "Ga", "Ga", "Ga", "Ga", "Ga", "Ga", "As", "Ti", "As", "As", "As", "As", "As", "As", "Ti", "Ti", "Ti", "Ti", "N", "Ti", "Ti", "N", "Ti", "N", "Ti", "N", "Ti", "Ti", "Ti", "Ti", "N", "N", "N", "N", "Ti", "Ti", "Ti", "Ti", "Ti", "Ti", "N", "N", "N", "Ti", "Ti", "Ti", "Ti", "Ti", "Ti", "N", "N", "N", "Ti", "Ti", "Ti", "Ti", "Ti", "Ti", "N", "N", "N", "Ti", "Ti", "Ti", "Ti", "Ti", "Ti", "N", "N", "N", "Ti", "Ti", "Ti", "Ti", "Ti", "Ti", "N", "N", "N", "Ti", "Ti", "Ti"], "cartesian_positions_angstrom": [[-9.983, 12.147, -15.41], [-3.366, 10.794, -15.346], [-0.399, 5.387, -15.285], [-6.553, 12.456, -14.357], [-3.69, 7.151, -14.268], [-0.935, 1.878, -14.282], [1.108, 3.895, -14.312], [-6.762, 8.84, -13.465], [-9.659, 14.403, -13.477], [-0.087, 7.687, -13.379], [-8.132, 11.562, -13.309], [-3.299, 10.797, -13.298], [-5.336, 6.368, -13.268], [0.296, 0.434, -13.33], [-8.536, 9.544, -13.165], [-5.127, 11.532, -13.158], [-0.467, 5.669, -13.206], [1.527, 5.424, -13.15], [-2.383, 6.016, -13.076], [-3.722, 8.83, -13.072], [-0.541, 3.582, -13.161], [-6.434, 13.945, -12.884], [-1.835, 8.136, -11.488], [-10.007, 12.117, -11.474], [-2.367, 3.86, -11.399], [-5.456, 8.166, -11.296], [2.28, 3.913, -11.319], [-6.594, 12.057, -11.149], [-2.047, 6.024, -10.011], [-5.936, 6.088, -9.962], [-5.997, 10.068, -9.881], [1.996, 5.952, -9.919], [-10.093, 10.12, -9.879], [-10.003, 13.981, -9.873], [-0.039, 5.972, -8.58], [-3.953, 10.111, -8.547], [-8.043, 10.005, -8.531], [-0.005, 2.009, -8.536], [-3.978, 6.038, -8.524], [-8.036, 14.075, -8.447], [0.003, 8.009, -7.135], [-3.986, 8.067, -7.122], [-8.02, 12.023, -7.091], [-0.026, 4.014, -7.096], [-8.014, 8.041, -7.061], [-0.026, 0.023, -7.056], [-6.019, 12.036, -5.665], [-10.036, 12.045, -5.674], [-1.991, 8.031, -5.688], [-5.99, 8.04, -5.677], [1.978, 4.023, -5.666], [-2.024, 4.004, -5.681], [-6.022, 10.037, -4.256], [-10.037, 10.037, -4.256], [-2.007, 6.022, -4.256], [-6.022, 6.022, -4.256], [2.007, 2.007, -4.256], [-2.007, 2.007, -4.256], [-4.015, 10.037, -2.844], [-8.029, 10.037, -2.844], [0.0, 6.022, -2.844], [-4.015, 6.022, -2.844], [-8.029, 14.051, -2.844], [0.0, 2.007, -2.844], [-8.029, 8.029, -1.422], [-8.029, 12.044, -1.422], [-4.015, 4.015, -1.422], [-4.015, 8.029, -1.422], [0.0, 0.0, -1.422], [0.0, 4.015, -1.422], [-6.022, 12.044, 0.0], [-10.037, 12.044, 0.0], [-2.007, 8.029, 0.0], [-6.022, 8.029, 0.0], [2.007, 4.015, 0.0], [-2.007, 4.015, 0.0], [-6.022, 10.037, 1.411], [-10.037, 10.037, 1.411], [-2.007, 6.022, 1.411], [-6.022, 6.022, 1.411], [2.007, 2.007, 1.411], [-2.007, 2.007, 1.411], [-4.015, 10.037, 2.822], [-8.029, 10.037, 2.822], [0.0, 6.022, 2.822], [-4.015, 6.022, 2.822], [-8.029, 14.051, 2.822], [0.0, 2.007, 2.822], [-8.029, 8.029, 4.245], [-8.029, 12.044, 4.245], [-4.015, 4.015, 4.245], [-4.015, 8.029, 4.245], [0.0, 0.0, 4.245], [0.0, 4.015, 4.245], [-6.028, 12.017, 5.689], [-10.041, 12.02, 5.707], [-1.982, 7.987, 5.69], [-6.02, 8.044, 5.667], [2.002, 4.071, 5.633], [-2.015, 4.032, 5.685], [-5.901, 6.022, 7.013], [2.023, 2.08, 7.002], [1.95, 6.04, 7.084], [-6.102, 10.022, 7.12], [-6.079, 13.992, 7.137], [-1.949, 5.994, 7.155], [-3.937, 9.908, 8.309], [-0.014, 2.063, 8.347], [-8.109, 14.0, 8.512], [-3.966, 6.011, 8.562], [-8.104, 10.01, 8.632], [0.022, 6.025, 8.679], [-11.415, 12.095, 9.609], [-3.9, 11.757, 9.764], [-3.832, 8.078, 9.889], [-0.138, 3.897, 9.935], [-0.084, 8.08, 10.065], [-8.889, 12.203, 10.169], [-5.87, 8.117, 11.196], [-8.147, 9.861, 11.357], [-5.735, 11.201, 11.498], [-2.122, 4.334, 11.49], [3.241, 4.544, 11.571], [-6.85, 13.829, 11.673], [-2.002, 8.333, 11.69], [1.063, 3.119, 11.972], [-5.093, 6.603, 13.224], [-7.604, 11.891, 13.335], [-8.81, 14.584, 13.378], [-3.716, 3.83, 13.344], [-8.201, 9.873, 13.453], [-6.252, 9.283, 13.475], [1.744, 5.329, 13.426], [-0.249, 5.856, 13.453], [-2.137, 6.354, 13.48], [-9.456, 12.634, 13.642], [0.645, 1.115, 13.694], [-6.883, 7.26, 13.704], [-4.722, 11.931, 13.768], [-3.381, 9.288, 13.755], [-0.692, 3.9, 13.801], [-9.997, 10.682, 13.861], [-3.744, 5.577, 14.499], [-2.346, 2.948, 14.61], [3.013, 4.292, 14.681], [-6.272, 11.057, 14.756], [-0.003, 6.071, 15.573], [-9.335, 12.753, 15.701], [-6.667, 7.344, 15.698], [-7.908, 10.094, 15.643], [-1.252, 8.778, 15.639], [1.459, 3.43, 15.716], [-9.874, 10.686, 15.886], [-3.216, 9.304, 15.786], [-0.449, 4.071, 15.892], [-7.832, 15.301, 16.0], [-5.163, 9.918, 16.007], [-2.501, 4.536, 15.875], [-6.418, 12.664, 16.058], [-3.72, 7.242, 15.886], [-1.062, 1.987, 15.975], [-6.739, 9.056, 16.985], [-0.046, 7.689, 16.918], [-9.404, 14.405, 17.004], [-9.741, 10.764, 17.934], [-3.124, 9.403, 17.859], [-0.437, 4.098, 17.922], [-4.273, 12.189, 18.009], [-1.616, 6.894, 17.988], [1.06, 1.473, 17.996], [-6.242, 12.732, 18.141], [-3.582, 7.364, 18.057], [-0.905, 2.035, 18.105], [-8.208, 13.286, 18.268], [-5.535, 7.881, 18.164], [1.136, 6.567, 18.21], [-6.704, 10.674, 18.362], [-4.031, 5.324, 18.217], [2.602, 3.999, 18.328], [-7.08, 7.031, 19.198], [-0.446, 5.707, 19.246], [-9.782, 12.393, 19.257], [-6.133, 12.831, 20.256], [-3.722, 7.506, 20.252], [-0.819, 2.111, 20.206], [-4.589, 10.351, 20.352], [-1.994, 4.926, 20.365], [-11.337, 11.508, 20.295], [-6.583, 10.776, 20.425], [-3.923, 5.361, 20.293], [2.742, 4.065, 20.378], [-8.575, 11.258, 20.506], [-5.923, 5.735, 20.328], [0.753, 4.62, 20.594]]}, "structure_relaxed_in_r2scan": {"lattice_angstrom": [[4.015, 4.015, 0.0], [-12.044, 12.044, 0.0], [-6.363, 3.247, 35.877]], "species": ["Ti", "Ti", "Ti", "N", "N", "N", "N", "Ti", "Ti", "Ti", "Ti", "N", "Ti", "Ti", "N", "Ti", "N", "Ti", "Ti", "Ti", "Ti", "Ti", "As", "As", "As", "As", "As", "As", "Al", "Al", "Al", "Al", "Al", "Al", "As", "As", "As", "As", "As", "As", "Ga", "Ga", "Ga", "Ga", "Ga", "Ga", "As", "As", "As", "As", "As", "As", "Al", "Al", "Al", "Al", "Al", "Al", "As", "As", "As", "As", "As", "As", "Ga", "Ga", "Ga", "Ga", "Ga", "Ga", "As", "As", "As", "As", "As", "As", "Al", "Al", "Al", "Al", "Al", "Al", "As", "As", "As", "As", "As", "As", "Ga", "Ga", "Ga", "Ga", "Ga", "Ga", "As", "As", "As", "As", "As", "As", "Al", "Al", "Al", "Al", "Al", "Al", "As", "As", "As", "As", "As", "As", "Ga", "Ga", "Ga", "Ga", "Ga", "Ga", "As", "Ti", "As", "As", "As", "As", "As", "As", "Ti", "Ti", "Ti", "Ti", "N", "Ti", "Ti", "N", "Ti", "N", "Ti", "N", "Ti", "Ti", "Ti", "Ti", "N", "N", "N", "N", "Ti", "Ti", "Ti", "Ti", "Ti", "Ti", "N", "N", "N", "Ti", "Ti", "Ti", "Ti", "Ti", "Ti", "N", "N", "N", "Ti", "Ti", "Ti", "Ti", "Ti", "Ti", "N", "N", "N", "Ti", "Ti", "Ti", "Ti", "Ti", "Ti", "N", "N", "N", "Ti", "Ti", "Ti", "Ti", "Ti", "Ti", "N", "N", "N", "Ti", "Ti", "Ti"], "cartesian_positions_angstrom": [[-9.978, 12.167, -15.401], [-3.348, 10.806, -15.333], [-0.44, 5.414, -15.286], [-6.582, 12.47, -14.327], [-3.698, 7.155, -14.256], [-0.932, 1.884, -14.276], [1.08, 3.928, -14.339], [-6.759, 8.838, -13.458], [-9.687, 14.397, -13.485], [-0.107, 7.691, -13.386], [-8.135, 11.551, -13.289], [-3.29, 10.808, -13.282], [-5.3, 6.379, -13.273], [0.265, 0.427, -13.357], [-8.534, 9.536, -13.182], [-5.122, 11.525, -13.148], [-0.441, 5.658, -13.199], [1.522, 5.448, -13.129], [-2.36, 6.017, -13.116], [-3.673, 8.834, -13.047], [-0.448, 3.543, -13.093], [-6.426, 13.934, -12.852], [-1.826, 8.096, -11.442], [-10.027, 12.137, -11.505], [-2.359, 3.894, -11.38], [-5.467, 8.199, -11.279], [2.018, 3.844, -11.319], [-6.572, 12.025, -11.124], [-2.006, 6.002, -9.981], [-5.941, 6.101, -9.984], [-5.988, 10.06, -9.833], [2.013, 5.95, -9.959], [-10.062, 10.125, -9.899], [-10.016, 13.944, -9.856], [-0.0, 5.97, -8.554], [-3.937, 10.108, -8.517], [-8.04, 10.0, -8.497], [-0.017, 1.979, -8.518], [-3.978, 6.034, -8.525], [-8.023, 14.076, -8.454], [0.009, 8.01, -7.131], [-3.98, 8.058, -7.119], [-8.015, 12.029, -7.089], [-0.021, 3.999, -7.098], [-8.014, 8.034, -7.038], [-0.031, 0.009, -7.045], [-6.022, 12.037, -5.656], [-10.034, 12.047, -5.672], [-1.988, 8.029, -5.684], [-5.985, 8.041, -5.669], [1.975, 4.016, -5.659], [-2.018, 4.006, -5.678], [-6.022, 10.037, -4.256], [-10.037, 10.037, -4.256], [-2.007, 6.022, -4.256], [-6.022, 6.022, -4.256], [2.007, 2.007, -4.256], [-2.007, 2.007, -4.256], [-4.015, 10.037, -2.844], [-8.029, 10.037, -2.844], [0.0, 6.022, -2.844], [-4.015, 6.022, -2.844], [-8.029, 14.051, -2.844], [0.0, 2.007, -2.844], [-8.029, 8.029, -1.422], [-8.029, 12.044, -1.422], [-4.015, 4.015, -1.422], [-4.015, 8.029, -1.422], [0.0, 0.0, -1.422], [0.0, 4.015, -1.422], [-6.022, 12.044, 0.0], [-10.037, 12.044, 0.0], [-2.007, 8.029, 0.0], [-6.022, 8.029, 0.0], [2.007, 4.015, 0.0], [-2.007, 4.015, 0.0], [-6.022, 10.037, 1.411], [-10.037, 10.037, 1.411], [-2.007, 6.022, 1.411], [-6.022, 6.022, 1.411], [2.007, 2.007, 1.411], [-2.007, 2.007, 1.411], [-4.015, 10.037, 2.822], [-8.029, 10.037, 2.822], [0.0, 6.022, 2.822], [-4.015, 6.022, 2.822], [-8.029, 14.051, 2.822], [0.0, 2.007, 2.822], [-8.029, 8.029, 4.245], [-8.029, 12.044, 4.245], [-4.015, 4.015, 4.245], [-4.015, 8.029, 4.245], [0.0, 0.0, 4.245], [0.0, 4.015, 4.245], [-6.03, 12.027, 5.672], [-10.054, 12.016, 5.695], [-1.982, 7.985, 5.675], [-6.017, 8.049, 5.652], [1.999, 4.051, 5.631], [-2.017, 4.026, 5.672], [-5.903, 6.025, 6.997], [2.016, 2.062, 7.028], [1.941, 6.03, 7.073], [-6.109, 10.03, 7.109], [-6.113, 13.99, 7.143], [-1.959, 5.988, 7.145], [-3.936, 9.93, 8.292], [-0.039, 2.06, 8.352], [-8.126, 13.946, 8.546], [-3.974, 6.03, 8.541], [-8.116, 10.013, 8.576], [0.012, 6.022, 8.658], [-11.434, 12.063, 9.584], [-3.83, 11.798, 9.723], [-3.808, 8.101, 9.891], [-0.161, 3.911, 9.954], [-0.08, 8.089, 10.05], [-8.949, 12.056, 10.158], [-5.814, 8.108, 11.218], [-8.062, 9.818, 11.37], [-5.727, 11.21, 11.455], [-2.145, 4.426, 11.47], [3.144, 4.468, 11.52], [-6.829, 13.782, 11.728], [-1.986, 8.344, 11.687], [0.99, 3.082, 11.989], [-5.105, 6.571, 13.256], [-7.633, 11.887, 13.305], [-8.839, 14.551, 13.367], [-3.716, 3.839, 13.352], [-8.201, 9.897, 13.434], [-6.279, 9.271, 13.473], [1.731, 5.338, 13.429], [-0.254, 5.877, 13.472], [-2.125, 6.391, 13.469], [-9.468, 12.608, 13.642], [0.633, 1.059, 13.635], [-6.912, 7.272, 13.7], [-4.761, 11.947, 13.726], [-3.378, 9.32, 13.761], [-0.701, 3.906, 13.795], [-9.987, 10.666, 13.888], [-3.725, 5.598, 14.488], [-2.352, 2.945, 14.623], [3.013, 4.294, 14.665], [-6.293, 11.057, 14.726], [-0.021, 6.092, 15.594], [-9.374, 12.783, 15.699], [-6.688, 7.367, 15.693], [-7.914, 10.133, 15.653], [-1.234, 8.84, 15.661], [1.452, 3.468, 15.695], [-9.892, 10.7, 15.9], [-3.22, 9.327, 15.787], [-0.465, 4.07, 15.88], [-7.858, 15.302, 15.988], [-5.185, 9.92, 15.983], [-2.512, 4.54, 15.856], [-6.41, 12.665, 16.047], [-3.691, 7.271, 15.878], [-1.036, 1.98, 15.973], [-6.741, 9.071, 16.979], [-0.034, 7.711, 16.926], [-9.41, 14.432, 17.005], [-9.767, 10.781, 17.932], [-3.134, 9.416, 17.859], [-0.459, 4.109, 17.926], [-4.245, 12.224, 18.011], [-1.586, 6.92, 18.01], [1.085, 1.515, 18.012], [-6.234, 12.747, 18.127], [-3.566, 7.376, 18.048], [-0.897, 2.051, 18.092], [-8.208, 13.278, 18.236], [-5.524, 7.886, 18.139], [1.137, 6.554, 18.2], [-6.668, 10.701, 18.34], [-3.973, 5.341, 18.228], [2.662, 4.018, 18.32], [-7.053, 7.052, 19.197], [-0.417, 5.723, 19.26], [-9.743, 12.411, 19.259], [-6.111, 12.849, 20.228], [-3.684, 7.516, 20.25], [-0.801, 2.139, 20.196], [-4.548, 10.344, 20.338], [-1.941, 4.962, 20.382], [-11.279, 11.545, 20.306], [-6.536, 10.791, 20.414], [-3.885, 5.382, 20.291], [2.79, 4.079, 20.379], [-8.542, 11.239, 20.498], [-5.887, 5.752, 20.31], [0.786, 4.589, 20.559]]}}, {"contact_face": "(210)", "contact_strains_percent": [2.9, -6.1], "area_angstrom2": 64.5, "formula": "Al16As38Ga16N25Ti48", "electron_barrier_eV": 1.01, "hole_barrier_eV": 0.73, "interface_energy_J_per_m2": 0.64, "rough_electron_barriers_at_the_semiconductors_upper_and_lower_faces_from_the_field_in_its_middle_eV": [1.13, 0.89], "k_mesh": [6, 2, 1], "largest_force_eV_per_angstrom": 0.119, "relaxation_settled": true, "thickest_mixed_layer_angstrom": 0.0, "contact_atoms": 73, "contact_atoms_over_3.6_angstrom_from_the_semiconductors": 40, "structure_from_the_learned_potential": {"lattice_angstrom": [[4.015, 4.015, 0.0], [-8.029, 8.029, 0.0], [3.397, -4.623, 37.859]], "species": ["N", "N", "Ti", "Ti", "Ti", "Ti", "N", "N", "N", "N", "Ti", "Ti", "Ti", "Ti", "N", "N", "Ti", "Ti", "Ti", "Ti", "As", "As", "As", "As", "As", "Al", "Al", "Al", "Al", "As", "As", "As", "As", "Ga", "Ga", "Ga", "Ga", "As", "As", "As", "As", "Al", "Al", "Al", "Al", "As", "As", "As", "As", "Ga", "Ga", "Ga", "Ga", "As", "As", "As", "As", "Al", "Al", "Al", "Al", "As", "As", "As", "As", "Ga", "Ga", "Ga", "Ga", "As", "As", "As", "As", "Al", "Al", "Al", "Al", "As", "As", "As", "As", "Ga", "Ga", "Ga", "As", "Ga", "As", "As", "As", "As", "Ti", "Ti", "Ti", "Ti", "N", "N", "Ti", "Ti", "Ti", "Ti", "N", "N", "N", "Ti", "Ti", "Ti", "Ti", "N", "N", "Ti", "Ti", "Ti", "Ti", "N", "N", "Ti", "Ti", "Ti", "Ti", "N", "N", "Ti", "Ti", "Ti", "Ti", "N", "N", "Ti", "Ti", "Ti", "Ti", "N", "N", "Ti", "Ti", "Ti", "Ti", "N", "N", "Ti", "Ti", "Ti", "Ti"], "cartesian_positions_angstrom": [[-0.708, 7.358, -15.554], [-2.712, 5.35, -15.546], [-0.214, 2.868, -15.246], [1.786, 4.869, -15.242], [-4.63, 5.264, -14.924], [-2.626, 7.26, -14.911], [-6.062, 6.703, -14.492], [-4.043, 8.704, -14.488], [-2.119, 2.747, -14.32], [-0.093, 4.749, -14.275], [-5.527, 10.187, -14.112], [-7.522, 8.174, -14.085], [-0.05, 6.698, -13.714], [-2.024, 4.659, -13.628], [2.616, 4.062, -13.496], [0.584, 2.077, -13.475], [-4.806, 7.451, -13.071], [-2.817, 9.498, -13.002], [-1.229, 1.873, -12.762], [0.831, 3.865, -12.638], [-4.322, 4.933, -12.292], [-2.248, 6.994, -12.197], [-4.992, 9.556, -11.614], [-6.932, 7.705, -11.509], [-1.242, 3.729, -11.117], [1.952, 5.488, -9.995], [-2.004, 5.785, -9.992], [-2.14, 10.102, -9.919], [2.007, 2.716, -9.716], [-4.048, 6.018, -8.636], [-0.011, 6.059, -8.59], [-0.026, 1.95, -8.532], [-4.032, 10.075, -8.384], [-0.044, 4.008, -7.15], [-4.02, 4.02, -7.134], [-4.018, 8.007, -7.094], [0.068, 0.046, -6.996], [-1.999, 8.022, -5.692], [-5.969, 8.023, -5.622], [1.984, 4.02, -5.691], [-2.022, 4.023, -5.69], [-2.007, 6.022, -4.256], [-2.007, 10.037, -4.256], [2.007, 2.007, -4.256], [2.007, 6.022, -4.256], [0.0, 6.022, -2.844], [-4.015, 6.022, -2.844], [-4.015, 10.037, -2.844], [0.0, 2.007, -2.844], [0.0, 8.029, -1.422], [-4.015, 8.029, -1.422], [0.0, 0.0, -1.422], [0.0, 4.015, -1.422], [-2.007, 8.029, 0.0], [-6.022, 8.029, 0.0], [2.007, 4.015, 0.0], [-2.007, 4.015, 0.0], [-2.007, 6.022, 1.411], [-2.007, 10.037, 1.411], [2.007, 2.007, 1.411], [2.007, 6.022, 1.411], [0.0, 6.022, 2.822], [-4.015, 6.022, 2.822], [-4.015, 10.037, 2.822], [0.0, 2.007, 2.822], [0.0, 8.029, 4.245], [-4.015, 8.029, 4.245], [0.0, 0.0, 4.245], [0.0, 4.015, 4.245], [-2.009, 8.03, 5.647], [-6.026, 8.108, 5.7], [2.005, 4.003, 5.667], [-1.997, 3.952, 5.669], [-1.903, 5.991, 7.0], [-2.114, 10.064, 7.011], [-1.885, 1.942, 7.13], [1.895, 2.091, 7.214], [-4.012, 5.922, 8.223], [0.063, 5.854, 8.512], [-4.025, 10.229, 8.577], [-0.032, 1.711, 8.697], [-4.045, 7.972, 9.429], [0.013, 7.972, 9.657], [-0.316, 3.788, 9.883], [-2.047, 8.31, 10.78], [-3.276, 10.546, 11.099], [-2.299, 4.379, 11.388], [-5.149, 8.318, 11.662], [0.474, 3.115, 12.341], [2.34, 5.023, 12.439], [-2.934, 6.505, 12.507], [-0.633, 8.167, 12.845], [-7.215, 8.56, 13.12], [-5.123, 10.526, 13.149], [-4.518, 5.942, 13.59], [-2.511, 8.006, 13.702], [-1.881, 3.249, 13.749], [0.067, 5.317, 13.845], [-4.453, 7.865, 14.225], [-2.396, 9.862, 14.283], [0.208, 7.262, 14.421], [-3.879, 11.3, 14.586], [-5.926, 9.318, 14.593], [0.683, 2.726, 15.052], [2.714, 4.711, 15.067], [-1.698, 7.173, 15.358], [-3.715, 5.144, 15.353], [-1.213, 2.623, 15.689], [0.786, 4.635, 15.677], [-6.691, 8.105, 16.035], [-4.688, 10.107, 16.034], [-1.096, 4.512, 16.436], [0.887, 6.558, 16.321], [-2.568, 6.008, 16.798], [-0.572, 8.03, 16.863], [-4.047, 7.471, 17.166], [-2.038, 9.479, 17.162], [-0.457, 1.874, 17.557], [1.542, 3.879, 17.552], [-5.937, 7.354, 17.882], [-3.931, 9.36, 17.882], [-3.369, 4.809, 18.244], [-1.371, 6.806, 18.245], [-5.816, 9.237, 18.61], [-3.814, 11.249, 18.599], [0.747, 2.675, 18.995], [2.746, 4.687, 18.991], [-0.722, 4.149, 19.371], [1.279, 6.161, 19.362], [-5.17, 6.588, 19.71], [-3.163, 8.594, 19.71], [-2.614, 4.033, 20.085], [-0.605, 6.041, 20.088], [-0.055, 1.469, 20.431], [1.954, 3.475, 20.433], [-2.494, 5.92, 20.798], [-0.486, 7.927, 20.799], [-3.946, 7.372, 21.105], [-1.937, 9.378, 21.1], [-5.425, 8.839, 21.636], [-3.413, 10.855, 21.621], [-1.861, 3.286, 21.929], [0.144, 5.292, 21.939]]}, "structure_relaxed_in_r2scan": {"lattice_angstrom": [[4.015, 4.015, 0.0], [-8.029, 8.029, 0.0], [3.262, -4.514, 37.903]], "species": ["N", "N", "Ti", "Ti", "Ti", "Ti", "N", "N", "N", "N", "Ti", "Ti", "Ti", "Ti", "N", "N", "Ti", "Ti", "Ti", "Ti", "As", "As", "As", "As", "As", "Al", "Al", "Al", "Al", "As", "As", "As", "As", "Ga", "Ga", "Ga", "Ga", "As", "As", "As", "As", "Al", "Al", "Al", "Al", "As", "As", "As", "As", "Ga", "Ga", "Ga", "Ga", "As", "As", "As", "As", "Al", "Al", "Al", "Al", "As", "As", "As", "As", "Ga", "Ga", "Ga", "Ga", "As", "As", "As", "As", "Al", "Al", "Al", "Al", "As", "As", "As", "As", "Ga", "Ga", "Ga", "As", "Ga", "As", "As", "As", "As", "Ti", "Ti", "Ti", "Ti", "N", "N", "Ti", "Ti", "Ti", "Ti", "N", "N", "N", "Ti", "Ti", "Ti", "Ti", "N", "N", "Ti", "Ti", "Ti", "Ti", "N", "N", "Ti", "Ti", "Ti", "Ti", "N", "N", "Ti", "Ti", "Ti", "Ti", "N", "N", "Ti", "Ti", "Ti", "Ti", "N", "N", "Ti", "Ti", "Ti", "Ti", "N", "N", "Ti", "Ti", "Ti", "Ti"], "cartesian_positions_angstrom": [[-0.624, 7.315, -15.527], [-2.645, 5.32, -15.542], [-0.131, 2.819, -15.24], [1.876, 4.81, -15.251], [-4.603, 5.276, -14.998], [-2.591, 7.274, -14.946], [-6.03, 6.698, -14.458], [-3.996, 8.693, -14.444], [-2.043, 2.722, -14.337], [-0.031, 4.715, -14.298], [-5.504, 10.194, -14.091], [-7.487, 8.176, -14.034], [0.031, 6.654, -13.695], [-1.993, 4.666, -13.63], [2.662, 4.038, -13.443], [0.63, 2.066, -13.447], [-4.774, 7.45, -13.05], [-2.796, 9.498, -12.964], [-1.2, 1.866, -12.743], [0.855, 3.878, -12.63], [-4.284, 4.89, -12.412], [-2.157, 6.979, -12.192], [-4.965, 9.515, -11.541], [-6.902, 7.741, -11.43], [-1.193, 3.752, -11.106], [1.875, 5.52, -10.07], [-1.995, 5.778, -9.965], [-2.221, 9.98, -9.93], [1.941, 2.736, -9.708], [-4.092, 6.002, -8.658], [-0.021, 6.061, -8.563], [-0.089, 1.942, -8.533], [-4.089, 10.105, -8.355], [-0.071, 3.996, -7.141], [-4.032, 4.032, -7.123], [-4.054, 8.003, -7.113], [0.048, 0.06, -6.976], [-2.024, 8.024, -5.705], [-5.983, 8.023, -5.619], [1.961, 4.024, -5.684], [-2.041, 4.027, -5.679], [-2.007, 6.022, -4.256], [-2.007, 10.037, -4.256], [2.007, 2.007, -4.256], [2.007, 6.022, -4.256], [0.0, 6.022, -2.844], [-4.015, 6.022, -2.844], [-4.015, 10.037, -2.844], [0.0, 2.007, -2.844], [0.0, 8.029, -1.422], [-4.015, 8.029, -1.422], [0.0, 0.0, -1.422], [0.0, 4.015, -1.422], [-2.007, 8.029, 0.0], [-6.022, 8.029, 0.0], [2.007, 4.015, 0.0], [-2.007, 4.015, 0.0], [-2.007, 6.022, 1.411], [-2.007, 10.037, 1.411], [2.007, 2.007, 1.411], [2.007, 6.022, 1.411], [0.0, 6.022, 2.822], [-4.015, 6.022, 2.822], [-4.015, 10.037, 2.822], [0.0, 2.007, 2.822], [0.0, 8.029, 4.245], [-4.015, 8.029, 4.245], [0.0, 0.0, 4.245], [0.0, 4.015, 4.245], [-2.01, 8.028, 5.629], [-6.024, 8.112, 5.691], [2.012, 3.99, 5.658], [-2.0, 3.942, 5.655], [-1.907, 5.985, 6.97], [-2.132, 10.059, 6.993], [-1.876, 1.935, 7.112], [1.913, 2.087, 7.22], [-4.021, 5.907, 8.171], [0.067, 5.825, 8.469], [-4.01, 10.206, 8.596], [-0.023, 1.694, 8.684], [-4.056, 7.929, 9.414], [0.02, 7.959, 9.577], [-0.347, 3.77, 9.858], [-2.029, 8.171, 10.717], [-3.164, 10.407, 11.173], [-2.313, 4.305, 11.313], [-5.184, 8.301, 11.617], [0.488, 3.146, 12.381], [2.346, 5.007, 12.522], [-2.82, 6.409, 12.541], [-0.619, 8.114, 12.853], [-7.18, 8.527, 13.132], [-5.075, 10.476, 13.132], [-4.477, 5.918, 13.529], [-2.466, 7.992, 13.659], [-1.868, 3.227, 13.78], [0.073, 5.339, 13.869], [-4.381, 7.828, 14.203], [-2.373, 9.862, 14.184], [0.234, 7.271, 14.451], [-3.857, 11.284, 14.578], [-5.883, 9.284, 14.563], [0.748, 2.673, 15.127], [2.762, 4.68, 15.162], [-1.707, 7.172, 15.382], [-3.718, 5.162, 15.366], [-1.192, 2.621, 15.717], [0.802, 4.63, 15.696], [-6.637, 8.057, 15.991], [-4.628, 10.058, 15.99], [-1.071, 4.502, 16.415], [0.9, 6.561, 16.315], [-2.556, 6.005, 16.807], [-0.567, 8.032, 16.866], [-4.028, 7.464, 17.254], [-2.025, 9.474, 17.235], [-0.515, 1.944, 17.626], [1.483, 3.948, 17.616], [-5.947, 7.37, 17.88], [-3.939, 9.382, 17.878], [-3.309, 4.758, 18.23], [-1.314, 6.75, 18.231], [-5.852, 9.285, 18.516], [-3.855, 11.302, 18.502], [0.729, 2.707, 19.034], [2.725, 4.716, 19.031], [-0.736, 4.172, 19.516], [1.279, 6.175, 19.537], [-5.29, 6.718, 19.784], [-3.287, 8.727, 19.785], [-2.663, 4.092, 20.135], [-0.653, 6.098, 20.138], [-0.047, 1.48, 20.445], [1.959, 3.471, 20.452], [-2.57, 6.006, 20.768], [-0.559, 8.013, 20.775], [-4.007, 7.443, 21.155], [-1.998, 9.443, 21.152], [-5.494, 8.915, 21.705], [-3.478, 10.932, 21.699], [-1.98, 3.419, 22.034], [0.018, 5.414, 22.036]]}}, {"contact_face": "(110)", "contact_strains_percent": [5.8, -3.7], "area_angstrom2": 64.5, "formula": "Al16As37Ga17N19Ti42", "electron_barrier_eV": 0.84, "hole_barrier_eV": 0.9, "interface_energy_J_per_m2": 0.58, "rough_electron_barriers_at_the_semiconductors_upper_and_lower_faces_from_the_field_in_its_middle_eV": [0.97, 0.71], "k_mesh": [4, 4, 1], "largest_force_eV_per_angstrom": 0.086, "relaxation_settled": true, "thickest_mixed_layer_angstrom": 0.0, "contact_atoms": 61, "contact_atoms_over_3.6_angstrom_from_the_semiconductors": 28, "structure_from_the_learned_potential": {"lattice_angstrom": [[-8.029, 0.0, 0.0], [-4.015, -8.029, 0.0], [-2.044, 1.575, 36.079]], "species": ["N", "N", "Ti", "Ti", "N", "N", "Ti", "Ti", "Ti", "Ti", "N", "N", "Ti", "Ti", "Ti", "Ti", "Ti", "Ti", "As", "As", "As", "As", "Ga", "As", "Al", "Al", "Al", "Al", "As", "As", "As", "As", "Ga", "Ga", "Ga", "Ga", "As", "As", "As", "As", "Al", "Al", "Al", "Al", "As", "As", "As", "As", "Ga", "Ga", "Ga", "Ga", "As", "As", "As", "As", "Al", "Al", "Al", "Al", "As", "As", "As", "As", "Ga", "Ga", "Ga", "Ga", "As", "As", "As", "As", "Al", "Al", "Al", "Al", "As", "As", "As", "As", "Ga", "Ga", "Ga", "Ga", "As", "As", "As", "As", "Ti", "Ti", "Ti", "N", "Ti", "Ti", "Ti", "N", "N", "Ti", "N", "N", "Ti", "N", "Ti", "Ti", "Ti", "N", "Ti", "Ti", "Ti", "Ti", "Ti", "Ti", "Ti", "Ti", "Ti", "Ti", "Ti", "Ti", "Ti", "N", "N", "N", "N", "N", "N", "Ti", "Ti", "Ti", "Ti", "Ti", "Ti"], "cartesian_positions_angstrom": [[-2.988, -5.309, -14.622], [-4.32, -2.607, -14.597], [-8.996, -6.079, -14.524], [-5.018, -4.512, -14.735], [-7.012, -5.302, -14.621], [-8.364, -2.617, -14.615], [-6.352, -1.832, -14.696], [-3.691, -7.214, -14.696], [-2.288, -3.409, -14.494], [-3.641, -0.693, -14.459], [-5.689, -7.982, -14.574], [-9.687, -7.97, -14.554], [-7.619, -3.934, -13.225], [-1.036, -1.309, -13.136], [-6.292, -6.57, -13.133], [-3.112, -5.381, -12.612], [-4.235, -2.587, -12.582], [-9.723, -7.939, -12.451], [-6.72, -2.074, -11.952], [-5.401, -4.605, -11.804], [-4.164, -7.457, -11.788], [-1.827, -3.407, -11.76], [-8.618, -5.728, -11.762], [-3.262, -0.368, -11.688], [-5.984, -6.303, -10.045], [-2.079, -1.771, -9.911], [-10.004, -6.682, -9.828], [-6.04, -1.263, -9.697], [-7.964, -6.033, -8.57], [-4.0, -6.048, -8.563], [-8.085, -1.92, -8.521], [-4.045, -2.046, -8.502], [-8.022, -3.999, -7.152], [-4.022, -4.062, -7.1], [-3.982, -0.006, -7.084], [-4.039, -7.984, -7.043], [-1.996, -4.021, -5.702], [-6.032, -4.017, -5.692], [-10.024, -8.024, -5.677], [-6.026, -8.026, -5.636], [-10.037, -6.022, -4.256], [-6.022, -6.022, -4.256], [-6.022, -2.007, -4.256], [-2.007, -2.007, -4.256], [-8.029, -6.022, -2.844], [-4.015, -6.022, -2.844], [-4.015, -2.007, -2.844], [-8.029, -2.007, -2.844], [-8.029, -4.015, -1.422], [-4.015, -4.015, -1.422], [-4.015, 0.0, -1.422], [0.0, 0.0, -1.422], [-2.007, -4.015, 0.0], [-6.022, -4.015, 0.0], [-10.037, -8.029, 0.0], [-6.022, -8.029, 0.0], [-10.037, -6.022, 1.411], [-6.022, -6.022, 1.411], [-6.022, -2.007, 1.411], [-2.007, -2.007, 1.411], [-8.029, -6.022, 2.822], [-4.015, -6.022, 2.822], [-4.015, -2.007, 2.822], [-8.029, -2.007, 2.822], [-8.029, -4.015, 4.245], [-4.015, -4.015, 4.245], [-4.015, 0.0, 4.245], [0.0, 0.0, 4.245], [-1.983, -4.004, 5.69], [-6.041, -4.074, 5.693], [-10.038, -8.021, 5.673], [-6.023, -8.007, 5.651], [-6.094, -2.035, 7.03], [-1.976, -1.955, 7.052], [-9.967, -6.009, 7.103], [-5.973, -6.084, 7.156], [-4.042, -2.055, 8.322], [-3.921, -6.109, 8.524], [-8.059, -1.852, 8.574], [-7.983, -6.1, 8.636], [-4.649, -0.213, 9.8], [-4.258, -4.041, 9.802], [-8.213, -3.946, 9.811], [-11.39, -7.957, 10.181], [-2.087, -4.22, 11.454], [-3.482, -1.502, 11.755], [-6.967, -2.914, 11.788], [-5.442, -6.099, 11.927], [-4.54, -3.658, 12.41], [-5.771, -0.668, 12.415], [-10.919, -6.264, 12.56], [-8.969, -6.87, 12.744], [-8.108, -5.021, 13.084], [-1.335, -2.272, 13.061], [-6.994, -7.57, 13.159], [-1.944, -0.852, 14.46], [-8.684, -3.597, 14.48], [-6.688, -2.791, 14.378], [-4.669, -3.597, 14.505], [-5.985, -0.918, 14.519], [-5.288, -5.506, 14.451], [-3.277, -6.257, 14.566], [-3.943, -1.71, 14.652], [-2.643, -4.342, 14.758], [-8.0, -0.127, 14.403], [-7.274, -6.197, 14.634], [-9.318, -7.055, 14.779], [-1.212, -2.18, 15.914], [-6.538, -7.567, 15.961], [-7.899, -4.834, 15.957], [-6.301, -1.042, 16.609], [-3.623, -6.401, 16.616], [-4.958, -3.714, 16.598], [-0.831, -0.43, 18.216], [-6.186, -5.776, 18.213], [-7.521, -3.1, 18.21], [-8.877, -6.889, 17.835], [-10.219, -4.214, 17.801], [-3.517, -1.537, 17.797], [-6.862, -7.67, 18.016], [-8.201, -4.993, 18.016], [-1.506, -2.319, 17.991], [-10.876, -7.681, 18.025], [-4.189, -5.002, 18.018], [-5.519, -2.318, 18.005], [-6.093, -0.936, 19.432], [-3.429, -6.292, 19.436], [-4.768, -3.613, 19.415], [-7.138, -7.779, 20.075], [-8.482, -5.115, 20.079], [-1.79, -2.422, 20.053]]}, "structure_relaxed_in_r2scan": {"lattice_angstrom": [[-8.029, 0.0, 0.0], [-4.015, -8.029, 0.0], [-1.665, 1.756, 36.047]], "species": ["N", "N", "Ti", "Ti", "N", "N", "Ti", "Ti", "Ti", "Ti", "N", "N", "Ti", "Ti", "Ti", "Ti", "Ti", "Ti", "As", "As", "As", "As", "Ga", "As", "Al", "Al", "Al", "Al", "As", "As", "As", "As", "Ga", "Ga", "Ga", "Ga", "As", "As", "As", "As", "Al", "Al", "Al", "Al", "As", "As", "As", "As", "Ga", "Ga", "Ga", "Ga", "As", "As", "As", "As", "Al", "Al", "Al", "Al", "As", "As", "As", "As", "Ga", "Ga", "Ga", "Ga", "As", "As", "As", "As", "Al", "Al", "Al", "Al", "As", "As", "As", "As", "Ga", "Ga", "Ga", "Ga", "As", "As", "As", "As", "Ti", "Ti", "Ti", "N", "Ti", "Ti", "Ti", "N", "N", "Ti", "N", "N", "Ti", "N", "Ti", "Ti", "Ti", "N", "Ti", "Ti", "Ti", "Ti", "Ti", "Ti", "Ti", "Ti", "Ti", "Ti", "Ti", "Ti", "Ti", "N", "N", "N", "N", "N", "N", "Ti", "Ti", "Ti", "Ti", "Ti", "Ti"], "cartesian_positions_angstrom": [[-3.064, -5.305, -14.607], [-4.375, -2.6, -14.59], [-9.073, -6.079, -14.602], [-5.082, -4.498, -14.601], [-7.077, -5.3, -14.621], [-8.42, -2.604, -14.617], [-6.414, -1.836, -14.602], [-3.74, -7.212, -14.572], [-2.365, -3.401, -14.581], [-3.712, -0.684, -14.573], [-5.749, -7.972, -14.573], [-9.744, -7.973, -14.549], [-7.719, -3.955, -13.244], [-1.112, -1.31, -13.169], [-6.362, -6.566, -13.134], [-3.106, -5.363, -12.599], [-4.16, -2.548, -12.596], [-9.675, -7.943, -12.467], [-6.68, -2.11, -11.954], [-5.448, -4.552, -11.808], [-4.161, -7.492, -11.821], [-1.81, -3.417, -11.716], [-8.634, -5.747, -11.739], [-3.233, -0.347, -11.646], [-5.948, -6.388, -10.098], [-2.055, -1.75, -9.894], [-10.047, -6.71, -9.826], [-6.045, -1.275, -9.709], [-7.96, -6.04, -8.606], [-4.032, -6.048, -8.546], [-8.074, -1.943, -8.496], [-4.043, -2.044, -8.502], [-8.022, -4.032, -7.156], [-4.027, -4.052, -7.095], [-3.973, 0.007, -7.098], [-4.046, -7.993, -7.036], [-1.996, -4.023, -5.702], [-6.038, -4.02, -5.69], [-10.019, -8.022, -5.684], [-6.032, -8.025, -5.628], [-10.037, -6.022, -4.256], [-6.022, -6.022, -4.256], [-6.022, -2.007, -4.256], [-2.007, -2.007, -4.256], [-8.029, -6.022, -2.844], [-4.015, -6.022, -2.844], [-4.015, -2.007, -2.844], [-8.029, -2.007, -2.844], [-8.029, -4.015, -1.422], [-4.015, -4.015, -1.422], [-4.015, 0.0, -1.422], [0.0, 0.0, -1.422], [-2.007, -4.015, 0.0], [-6.022, -4.015, 0.0], [-10.037, -8.029, 0.0], [-6.022, -8.029, 0.0], [-10.037, -6.022, 1.411], [-6.022, -6.022, 1.411], [-6.022, -2.007, 1.411], [-2.007, -2.007, 1.411], [-8.029, -6.022, 2.822], [-4.015, -6.022, 2.822], [-4.015, -2.007, 2.822], [-8.029, -2.007, 2.822], [-8.029, -4.015, 4.245], [-4.015, -4.015, 4.245], [-4.015, 0.0, 4.245], [0.0, 0.0, 4.245], [-1.989, -3.996, 5.674], [-6.037, -4.07, 5.677], [-10.04, -8.013, 5.664], [-6.024, -8.01, 5.644], [-6.108, -2.032, 7.029], [-1.996, -1.957, 7.06], [-9.981, -5.996, 7.1], [-5.97, -6.076, 7.145], [-4.064, -2.052, 8.339], [-3.932, -6.105, 8.531], [-8.072, -1.864, 8.57], [-7.984, -6.09, 8.608], [-4.725, -0.164, 9.768], [-4.327, -4.036, 9.811], [-8.231, -3.961, 9.855], [-11.414, -7.979, 10.194], [-2.162, -4.148, 11.514], [-3.522, -1.47, 11.747], [-7.054, -2.821, 11.816], [-5.462, -6.025, 11.913], [-4.643, -3.605, 12.402], [-5.827, -0.623, 12.409], [-10.997, -6.264, 12.512], [-9.015, -6.83, 12.676], [-8.146, -4.958, 13.035], [-1.34, -2.166, 13.067], [-7.025, -7.494, 13.126], [-1.99, -0.786, 14.438], [-8.734, -3.541, 14.456], [-6.724, -2.736, 14.452], [-4.715, -3.553, 14.455], [-6.004, -0.857, 14.505], [-5.338, -5.455, 14.513], [-3.329, -6.207, 14.518], [-3.998, -1.65, 14.519], [-2.676, -4.283, 14.552], [-8.022, -0.078, 14.539], [-7.344, -6.138, 14.575], [-9.354, -6.985, 14.694], [-1.335, -2.166, 15.878], [-6.683, -7.548, 15.922], [-8.034, -4.822, 15.912], [-6.064, -0.875, 16.589], [-3.397, -6.22, 16.59], [-4.727, -3.544, 16.554], [-0.69, -0.293, 17.983], [-6.045, -5.638, 18.003], [-7.379, -2.964, 17.993], [-8.734, -6.77, 17.976], [-10.073, -4.093, 17.96], [-3.382, -1.418, 17.967], [-6.721, -7.543, 17.985], [-8.06, -4.868, 17.988], [-1.366, -2.195, 17.96], [-10.734, -7.546, 17.994], [-4.051, -4.874, 17.99], [-5.382, -2.202, 17.988], [-6.049, -0.855, 19.407], [-3.382, -6.209, 19.41], [-4.714, -3.532, 19.395], [-6.716, -7.542, 20.054], [-8.06, -4.869, 20.064], [-1.374, -2.187, 20.032]]}}], "notes_on_the_results": {"notes": ["in cells 1, 2, 3 and 4 the two interfaces together are rich in the semiconductor's anions, as the search could choose among a face's endings and add atoms; a real contact with fewer to draw on could have another barrier", "the search could add or remove atoms at the chemical potentials given, as if from a reservoir, and the interface energy includes what that gained; had the two crystals been their only source, with pure elements left over or the alloy's proportions shifted, the same cells would give 1.35 J/m², or less if those elements reacted in turn", "along (001) this ordered alloy is a stack of pure planes, and the search tried only three of each face's four endings, so which parent compound's layer meets the contact, and a surplus of up to a plane, may come from that limit or from only a slight preference"]}, "run_times": ["structure search with the learned potential PET-MAD, 7 runs (131 to 231 atoms): 695 to 1,232 s each on 16 vCPUs (AMD EPYC).", "r²SCAN relaxation in our DFT code, 4 runs (131 to 198 atoms): 206 to 1,361 s each on 16 vCPUs (AMD EPYC, Intel Xeon).", "r²SCAN single point in our DFT code (198 atoms): 778 s on 60 vCPUs (Intel Xeon).", "r²SCAN single point in our DFT code (194 atoms): 185 s on 60 vCPUs (Intel Xeon).", "r²SCAN single point in our DFT code, 2 runs (131 to 143 atoms): 129 to 131 s each on 16 vCPUs (AMD EPYC)."]}